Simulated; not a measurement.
{"title": "Diffusion of N through Ti₂AlC, as an interstitial", "series": ["Light impurities in Ti₂AlC, between the sites", "N in conducting carbides, between the sites"], "method": "Plane-wave PAW DFT in VASP 6.6.1, in a neutral periodic cell of the ideal crystal, of fixed size, with no spin–orbit coupling. The supercells have no spin, though PBEsol tested the guest's main structures for a moment. The learned potentials PET-OMat-S 1.0 and PET-MAD-S 1.6 proposed structures and shaped the optimiser's steps, and give none of the values. r²SCAN relaxed them with quicker settings: a coarse 2×2×2 k-mesh, a smearing of 0.2 eV, a cutoff of 400 eV, and softer PAW datasets, some with fewer semicore shells. Those also gave the guest's force constants, by central differences with the host held still. Its final energies are single points at 500 eV, with the recommended or harder datasets, on a 5×5×4 mesh in the coarse mesh's density (Harris's energy), extrapolated from a smearing of 0.1 eV to none. For those each structure was given any symmetry that it had within 0.1 Å, and stretched to those datasets' lattice, which was relaxed at 800 eV. r²SCAN+rVV10, PBEsol and RPBE gave single points at those structures on the coarse mesh, stretched to each one's own lattice (for r²SCAN+rVV10 only to first order, by the pressure), and take r²SCAN's correction for the mesh and its force constants. Each relaxed its own gases and elements.", "search": "Between them the potentials found 30 forms and tried 135 paths. r²SCAN's runs on those that could matter numbered 41 for single points, 1 for relaxations and 3 for searches for saddles. Each new saddle that converged was followed down to its ends. Twenty random cases were searched again, harder and from another seed but with the same potentials. They gave no path that was over 0.02 eV (1%) lower. The guest may push out a host atom that stays near, but the crystal has no other defect. In a real film, grain boundaries are often much faster than the lattice.", "definitions": "A migration barrier is the highest saddle of the lowest path found on which the guest can travel without end in those directions, over its lowest form. Directions are on the conventional cell's three axes. The diffusivity is a lone interstitial's, from harmonic transition-state theory for each hop found, summed over the crystal's network of them. It counts only the guest's own vibrations, and leaves out the host's, tunnelling, recrossing, expansion, melting and changes of phase. The theory fails where a barrier is under a few kT, and an error of 0.1 eV is 0.75 decades at 400 °C. The activation energy and D₀ are those of the tangent to ln D against 1/kT. The permeability is the interstitials' steady flux times a film's thickness, with 1 bar of each named gas on one side and no guest on the other. It assumes a dilute solution, surfaces in equilibrium with the gases, and that no compound of the guest forms, so under a reactive gas it's only a coefficient, to be scaled down to the guest's real activity. A relaxation volume is the defect's swelling of the crystal at a fixed shape: the rise in the cell's pressure times its volume, over the bulk modulus for an even scaling of the perfect crystal. A free crystal's can differ much where the crystal is anisotropic or its atoms shift under pressure, and a small one even in sign. The strain energy is roughly what the even swelling would release, and hasn't been taken off.", "known_errors": "The main method was set against measurements of B, C, N or O in compounds: 1 of its activation energies was off by 8% (0.17 eV too high). That had too few cases for a verdict. Any other quantity here is unchecked. In tests, a still finer mesh moved barriers by up to 0.04 eV (3%) in eight cases, harder datasets at 600 eV by up to 0.01 eV (1%) in six, and a self-consistent density by as much in five. The fine mesh's own correction can be 0.2 eV (about 10%), so the path that the coarse one chose may not be quite the lowest. The cell's size wasn't tested. Relaxation volumes come from the coarse mesh, and were up to 12% off for five interstitials, and probably about 20% for copper's vacancy, though one doubtful test gave 50%. A hop that seemed to lie well under the highest had only one single point, which can miss its top.", "host": {"name": "Ti₂AlC", "structure": "layered MAX phase", "space_group": "P6_3/mmc (194)", "r²SCAN lattice constants, Å": [3.057, 3.057, 13.713], "r²SCAN bulk modulus, under a uniform stretch with no relaxation, GPa": 170, "supercell": "128 sites, about 12 Å or more from their images", "formation energy, eV per atom": {"r²SCAN": -0.82, "r²SCAN+rVV10": -0.82, "PBEsol": -0.76, "RPBE": -0.73}, "r²SCAN mean Bader charges, e": {"Ti": 1.42, "Al": -0.82, "C": -2.02}}, "traps": "In r²SCAN, the Al vacancy binds this guest by 0.14 eV. In r²SCAN, the C vacancy binds this guest by 4.01 eV. In r²SCAN, the Ti vacancy binds this guest by 0.17 eV. That vacancy isn't a plain one: when alone a host atom takes another element's site, and with the guest a host atom takes another element's site. With vacancies in equilibrium, r²SCAN has at most about 10^-5 of the guests as interstitials at 400 °C. So a measured diffusivity would be that much lower, unless the guest moves faster with vacancies, which wasn't calculated. Such traps lower the effective diffusivity, but not the steady permeation by interstitials.", "values": {"migration barrier within the (0 0 1) plane, eV": {"static": {"r²SCAN": 1.42, "r²SCAN+rVV10": 1.44, "PBEsol": 1.28, "RPBE": 1.23}, "with zero-point energies": {"r²SCAN": 1.39, "r²SCAN+rVV10": 1.41, "PBEsol": 1.26, "RPBE": 1.2}}, "migration barrier in all three dimensions, eV": {"static": {"r²SCAN": 3.65, "r²SCAN+rVV10": 3.67, "PBEsol": 3.36, "RPBE": 3.32}, "with zero-point energies": {"r²SCAN": 3.62, "r²SCAN+rVV10": 3.64, "PBEsol": 3.32, "RPBE": 3.29}}, "agreement": "r²SCAN, r²SCAN+rVV10, PBEsol and RPBE put the lowest static barrier from 1.23 to 1.44 eV, a spread of 15% of r²SCAN's value.", "diffusivity in the fastest direction": {"direction, in r²SCAN at 400 °C": "within the (0 0 1) plane", "log₁₀ D, with D in m²/s": {"100 °C": {"r²SCAN": -24.7, "r²SCAN+rVV10": -25.0, "PBEsol": -22.9, "RPBE": -22.2}, "400 °C": {"r²SCAN": -16.2, "r²SCAN+rVV10": -16.3, "PBEsol": -15.2, "RPBE": -14.8}, "800 °C": {"r²SCAN": -12.2, "r²SCAN+rVV10": -12.3, "PBEsol": -11.6, "RPBE": -11.3}}, "activation energy at 400 °C, eV": {"r²SCAN": 1.42, "r²SCAN+rVV10": 1.44, "PBEsol": 1.29, "RPBE": 1.23}, "log₁₀ D₀ at 400 °C, with D₀ in m²/s": {"r²SCAN": -5.5, "r²SCAN+rVV10": -5.5, "PBEsol": -5.6, "RPBE": -5.5}}, "diffusivity in the slowest direction": {"direction, in r²SCAN at 400 °C": "along [0 0 1]", "log₁₀ D, with D in m²/s": {"100 °C": {"r²SCAN": -54.2, "r²SCAN+rVV10": -54.5, "PBEsol": -50.2, "RPBE": -49.7}, "400 °C": {"r²SCAN": -32.2, "r²SCAN+rVV10": -32.4, "PBEsol": -30.0, "RPBE": -29.8}, "800 °C": {"r²SCAN": -22.1, "r²SCAN+rVV10": -22.2, "PBEsol": -20.7, "RPBE": -20.5}}, "activation energy at 400 °C, eV": {"r²SCAN": 3.64, "r²SCAN+rVV10": 3.67, "PBEsol": 3.35, "RPBE": 3.32}, "log₁₀ D₀ at 400 °C, with D₀ in m²/s": {"r²SCAN": -5.0, "r²SCAN+rVV10": -5.0, "PBEsol": -5.0, "RPBE": -5.0}}, "log₁₀ of the permeability in the fastest direction, in atoms m⁻¹ s⁻¹": {"under N₂": {"100 °C": {"r²SCAN": 18.7, "r²SCAN+rVV10": 20.3, "PBEsol": 20.0, "RPBE": 12.4}, "400 °C": {"r²SCAN": 18.5, "r²SCAN+rVV10": 19.4, "PBEsol": 19.2, "RPBE": 15.0}, "800 °C": {"r²SCAN": 18.5, "r²SCAN+rVV10": 19.0, "PBEsol": 18.9, "RPBE": 16.3}}, "under NH₃ and H₂": {"100 °C": {"r²SCAN": 15.4, "r²SCAN+rVV10": 17.0, "PBEsol": 13.5, "RPBE": 11.4}, "400 °C": {"r²SCAN": 19.2, "r²SCAN+rVV10": 20.1, "PBEsol": 18.1, "RPBE": 17.0}, "800 °C": {"r²SCAN": 21.2, "r²SCAN+rVV10": 21.8, "PBEsol": 20.5, "RPBE": 19.8}}}}, "the lowest form, in r²SCAN": {"form": "The guest lies 1.76 Å from the nearest site, which is one of Al.", "guest's nearest atoms' distances, Å": {"Al": [1.93, 1.93, 1.93], "Ti": [2.09, 2.09]}, "guest's Bader charge, e": -2.31, "guest's Bader volume, Å³": 14.8, "quanta of the guest's vibrations, meV": [54, 69, 69], "relaxation volume, Å³": -0.3, "strain energy of the fixed cell, eV": 0.0, "atoms around the guest (x y z from it, Å)": "Al -1.67 -0.97 0.00; Al 1.67 -0.97 0.00; Al 0.00 1.93 0.00; Ti 0.00 0.00 2.09; Ti 0.00 0.00 -2.09; Al 0.00 -3.55 0.00; Al -3.08 1.78 0.00; Al 3.08 1.78 0.00"}, "the highest saddle for travel within the (0 0 1) plane, in r²SCAN": {"on a hop in which": "the guest moves 1.82 Å", "form": "The guest lies 1.42 Å from the nearest site, which is one of Al.", "guest's nearest atoms' distances, Å": {"Al": [1.81], "Ti": [1.9, 1.99]}, "guest's Bader charge, e": -1.92, "guest's Bader volume, Å³": 14.3, "quanta of the guest's vibrations across the path, meV": [52, 92], "relaxation volume, Å³": 3.5, "strain energy of the fixed cell, eV": 0.0, "atoms around the guest (x y z from it, Å)": "Al 0.46 -1.13 -1.33; Ti -1.43 0.00 1.25; Ti 1.58 0.00 1.20; Al -1.44 1.80 -1.09; C 0.09 0.88 2.51; Al 1.70 1.79 -1.13; Ti 0.10 2.59 1.20; Ti 0.09 -2.64 1.18; C -1.43 -1.78 2.36; C 1.62 -1.77 2.34; Al -3.10 -0.95 -1.10"}, "the highest saddle for travel in all three dimensions, in r²SCAN": {"on a hop in which": "an atom of C moves 2.07 Å", "form": "The guest is on a site of C, 0.26 Å from its centre. An atom of C (1.4 Å from the guest) lies off the sites, or shares one.", "guest's nearest atoms' distances, Å": {"C": [1.42]}, "guest's Bader charge, e": -1.56, "guest's Bader volume, Å³": 9.9, "quanta of the guest's vibrations across the path, meV": [60, 63], "relaxation volume, Å³": 5.4, "strain energy of the fixed cell, eV": 0.01, "atoms around the guest (x y z from it, Å)": "C 0.00 0.39 1.37; Ti 0.00 -1.67 -1.02; Ti 1.52 1.07 -0.94; Ti -1.52 1.07 -0.94; Ti 1.59 -0.81 1.36; Ti -1.59 -0.81 1.36; Ti 0.00 2.28 1.50; C -1.53 -2.51 0.14; C 1.53 -2.51 0.14; C -3.04 0.18 0.18; C 3.04 0.18 0.18; C 1.53 2.84 0.19; C -1.53 2.84 0.19"}, "path": {"about": "These hops can be repeated without end, with any steps between forms that differ by under 0.35 Å, which are taken to have no barrier and aren't listed. Energies here are r²SCAN's with the quicker settings, which can be 0.1 eV or more off, over form A, which is the lowest. A form with no energy wasn't fully relaxed in DFT, and its shape may be a learned potential's. A is in none of these hops, so the barrier includes their forms' height over it, and reaching them from A may cost more.", "forms": {"A": {"energy, eV": 0.0, "form": "The guest lies 1.76 Å from the nearest site, which is one of Al.", "guest's nearest atoms' distances, Å": {"Al": [1.93, 1.93, 1.93], "Ti": [2.09, 2.09]}}, "B": {"energy, eV": null, "form": "The guest lies 1.38 Å from the nearest site, which is one of Al.", "guest's nearest atoms' distances, Å": {"Al": [1.76], "Ti": [1.94, 1.94, 1.95]}}, "C": {"energy, eV": null, "form": "The guest lies 1.98 Å from the nearest site, which is one of Al.", "guest's nearest atoms' distances, Å": {"Al": [2.0, 2.0, 2.01], "Ti": [2.19, 2.2, 2.2]}}}, "hops": [{"from": "B", "to": "C", "in which": "the guest moves 1.82 Å", "top, eV": 1.48}, {"from": "C", "to": "B", "in which": "the guest moves 1.82 Å", "top, eV": 1.48}]}, "run_times": ["a perfect crystal, relaxed in r²SCAN in VASP, 5 runs (1 to 8 atoms): 50 to 968 s each on 32 vCPUs (AMD EPYC).", "a perfect crystal, relaxed in PBEsol in VASP, 4 runs (1 to 8 atoms): 27 to 442 s each on 32 vCPUs (AMD EPYC).", "a perfect crystal, relaxed in RPBE in VASP, 4 runs (1 to 8 atoms): 27 to 431 s each on 32 vCPUs (AMD EPYC, Intel Xeon).", "a perfect crystal, relaxed in r²SCAN+rVV10 in VASP, 4 runs (1 to 8 atoms): 52 to 837 s each on 32 vCPUs (AMD EPYC).", "a reference gas, relaxed in r²SCAN in VASP, with its vibrations, 3 runs (2 to 4 atoms): 197 to 542 s each on 16 vCPUs (AMD EPYC).", "a reference gas, relaxed in PBEsol in VASP, with its vibrations, 3 runs (2 to 4 atoms): 131 to 211 s each on 16 vCPUs (AMD EPYC).", "a reference gas, relaxed in RPBE in VASP, with its vibrations, 3 runs (2 to 4 atoms): 90 to 210 s each on 16 vCPUs (AMD EPYC).", "a reference gas, relaxed in r²SCAN+rVV10 in VASP, with its vibrations, 3 runs (2 to 4 atoms): 550 to 1,448 s each on 16 vCPUs (AMD EPYC).", "single points in r²SCAN and r²SCAN+rVV10 in VASP, with Bader charges by critic2, and r²SCAN's levels on the fine mesh, 5 runs (128 to 129 atoms): 3,452 to 7,768 s each on 32 vCPUs (AMD EPYC, Intel Xeon).", "a PBEsol single point in VASP, on the coarse mesh, 5 runs (128 to 129 atoms): 716 to 966 s each on 16 vCPUs (AMD EPYC, Intel Xeon).", "a RPBE single point in VASP, on the coarse mesh, 5 runs (128 to 129 atoms): 990 to 1,608 s each on 16 vCPUs (AMD EPYC, Intel Xeon).", "a search for forms and paths with the learned potential PET-OMat-S 1.0, which only proposes structures (129 atoms): 1,093 s on 8 vCPUs (Intel Xeon).", "a search for forms and paths with the learned potential PET-MAD-S 1.6, which only proposes structures (129 atoms): 1,007 s on 8 vCPUs (Intel Xeon).", "the choice of the next runs, with any further paths from the learned potential PET-OMat-S 1.0, 5 runs: 3 to 5 s each on 4 vCPUs (AMD EPYC).", "a r²SCAN single point in VASP, to screen a proposed structure, 41 runs (129 atoms): 512 to 1,931 s each on 16 vCPUs (AMD EPYC, Intel Xeon).", "a r²SCAN relaxation in VASP, with the guest's force constants (129 atoms): 2,195 s on 32 vCPUs (AMD EPYC).", "a r²SCAN search for a saddle in VASP, with the guest's force constants and a descent to its ends, 3 runs (129 atoms): 5,457 to 7,516 s each on 32 vCPUs (AMD EPYC, Intel Xeon).", "PBEsol single points in VASP, with and without spin, 2 runs (129 atoms): 1,900 to 2,000 s each on 16 vCPUs (AMD EPYC, Intel Xeon)."]}